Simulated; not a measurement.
{"title": "Electromigration barriers: the Al vacancy on Al3Hf(112)", "crystal": {"formula": "Al3Hf", "structure": "D022", "space group": "I4/mmm (139)", "r²SCAN conventional cell's edges in Å, and its angles": [3.922, 3.922, 8.856, 90.0, 90.0, 90.0]}, "face": "A bare cut whose top atoms have shifted to the lowest form that was found within its own cell, 0.02 J/m² under the relaxed ideal cut in r²SCAN. The learned potentials PET-MAD and PET-OMat proposed such forms, and DFT relaxed their lowest few. Such a form can have a whole layer shifted, or two atoms exchanged. There was no search for a wider reconstruction or for segregation. It has Al outermost. The face was chosen before that search, among relaxed ideal cuts. Of the 5 densest lattice planes that were compared, this had the lowest r²SCAN surface energy, as the mean of a cut's two sides.", "method": "Plane-wave PAW DFT, in a periodic slab of 80 atoms, 9.4 Å thick, with its lowest layers held, about 15 Å of vacuum and a dipole correction, at the perfect crystal's lattice at 0 K, with no spin–orbit coupling or zero-point energy. The learned potential PET-MAD proposed the starting structures, and gives none of the values. Structures and vibrations are r²SCAN's, without spin, with 0.25 eV of Gaussian smearing and k-points about 0.19 Å⁻¹ apart. Energies are single points on an interpolated mesh that is twice as fine, extrapolated from 0.15 eV of smearing to none, each with a search for lower electronic and magnetic states at 0.28 Å⁻¹. PBEsol and RPBE take those structures, scaled to their own volumes of the crystal. The smooth cutoff's middle is 360 eV in r²SCAN and 360 eV in the others. The vibrations of the saddle of hop 1 were run separately, in 3 minutes on an H100, and aren't among its listed runs.", "lab_check": "This method missed its lab check. The main method differed from 11 measured barriers of a metal's own adatom, on faces of Al, Cu, Ir, Rh and W, by 22% on average (9 too high), and gave no value for 1 more. Our limit for passing is 20%. Vacancies, formation energies and compounds' faces are unchecked.", "our_tests": "In r²SCAN, on pure metals, larger slabs moved 47 defects' easiest barriers on average by 5% of their mean size (0.29 eV at most, and 8 by over 10%), their formation energies by 10% (0.22 eV, and 22), and 39 activation energies by 4% (0.28 eV, and 7). Denser k-points moved barriers and activation energies by under 1% on average, and δD's prefactor by up to twofold. Compounds' faces weren't tested so. A search can miss a lower form or route. ", "about": "As this defect travels it carries 1 Al atom the other way. A migration barrier is the highest saddle of the lowest route found on which the defect advances without end, over the lowest form that has the same atoms, which needn't lie on that route. How much it carries depends on its number too, so the activation energy adds its formation energy, with atoms taken from or given to the bulk. That is an effective energy at 300 °C, with the chemical potentials that the bulk's single defects set at the exact composition. δD is its number per area in equilibrium, with its vibrations' entropy, times its diffusion coefficient and an atom's volume, on a terrace with no steps or thermal expansion. Neither δD nor the activation energy is given where it forms for under 0.15 eV in this slab, since a face with so cheap a defect wouldn't stay in this form. Rates are from classical harmonic transition-state theory, with the forms in equilibrium with each other, and are poor for barriers under about 0.15 eV. All methods use r²SCAN's vibrations of all the free atoms, in which any mode under 0.6 THz counts as that, but for a saddle's unstable one. Diffusion is that of a walk on the listed hops. A hop with no prefactor of its own takes that of r²SCAN's limiting one, and a form with no vibrations of its own takes the entropy of r²SCAN's lowest. The walk's count of parallel paths can be threefold off. The temperatures stand for a working chip, an accelerated test and the hottest step in making its wiring, at zero pressure. The current's force isn't calculated here. Lengths are in Å, volumes in Å³, charges in e and moments in μB. Bader charges are rough, and are left out where the program found their basins unstable. In r²SCAN the Al vacancy on (112) rests at 0 K as Hf vacancy and Hf on Al's site, which is 0.33 eV lower, and its barrier counts from there.", "search": {"about": "The potential tried hops of near atoms of either element into an empty site, and of two in a chain where one alone fell back. The defect had to stay within about 5 Å across, with at most three further misplaced atoms or empty sites, and no deeper than 1.6 Å. It sought no saddle over 7 eV. r²SCAN screened the likely hops by single points, and refined the lowest routes by climbing-image elastic bands.", "on the potential": {"forms": 13, "elastic bands": 64}, "in r²SCAN": {"single points": 19, "relaxations": 3, "elastic bands": 3}}, "supercell": [[10.4496, 5.5465, 0.0], [0.0, 11.093, 0.0], [0.0, 0.0, 24.0]], "top layers of the clean face, in r²SCAN": {"Al": {}, "Hf": {}}, "forms, with energies over each method's lowest": [{"form": 1, "energy, eV": {"r²SCAN": 0.0, "PBEsol": 0.0, "RPBE": 0.0}, "in r²SCAN": {"parts": [{"part": "Hf vacancy", "site's depth under the top": 0.5, "neighbours": {"Al": "1 at 2.18, 1 at 2.65, 1 at 2.70, 1 at 2.76, 1 at 2.93, 1 at 2.97, 1 at 3.17, 1 at 3.23", "Hf": "1 at 2.69"}, "neighbours in the perfect cell": {"Al": "1 at 2.76, 2 at 2.79, 2 at 2.83, 2 at 2.89, 2 at 2.99"}}, {"part": "Hf on Al's site", "site's depth under the top": 0.0, "neighbours": {"Al": "1 at 2.83, 2 at 2.87, 1 at 2.95, 1 at 3.13, 1 at 3.15", "Hf": "1 at 2.89, 1 at 2.97"}, "moment": 0.45}], "the parts' distances from each other, from an antisite's lattice site": [2.83], "other atoms far off any site, with that distance": [["Al", 0.6]], "structure": {"elements, in order": "Al24Hf8Al35Hf12", "positions": [[4.5616, 2.7733, 6.5], [1.9492, 1.3866, 6.5], [1.9492, 4.1599, 6.5], [0.8088, 11.093, 8.8504], [3.4212, 4.1599, 8.8504], [3.4212, 12.4797, 8.8504], [4.5616, 8.3198, 6.5], [1.9492, 6.9331, 6.5], [1.9492, 9.7064, 6.5], [0.8088, 5.5465, 8.8504], [3.4212, 9.7064, 8.8504], [3.4212, 6.9331, 8.8504], [9.7864, 8.3198, 6.5], [7.174, 6.9331, 6.5], [7.174, 9.7064, 6.5], [6.0336, 5.5465, 8.8504], [8.646, 9.7064, 8.8504], [8.646, 6.9331, 8.8504], [9.7864, 13.8663, 6.5], [7.174, 12.4797, 6.5], [7.174, 4.1599, 6.5], [6.0336, 11.093, 8.8504], [8.646, 15.253, 8.8504], [8.646, 12.4796, 8.8504], [4.5616, 11.093, 6.5], [0.8088, 2.7733, 8.8504], [4.5616, 5.5465, 6.5], [0.8088, 8.3198, 8.8504], [9.7864, 5.5465, 6.5], [6.0336, 8.3198, 8.8504], [9.7864, 11.093, 6.5], [6.0336, 13.8663, 8.8504], [2.2848, 2.7773, 11.1617], [4.8949, 12.5001, 11.1456], [4.8751, 4.1788, 11.1768], [4.2781, 11.08, 13.426], [1.2362, 4.1579, 13.5481], [1.1729, 1.531, 13.5064], [10.1692, 6.912, 15.9008], [5.0262, 9.7374, 15.7516], [2.3095, 8.3166, 11.179], [4.8794, 6.9213, 11.1902], [4.8952, 9.6793, 11.1536], [3.7403, 5.5285, 13.7261], [1.1437, 9.5779, 13.445], [1.2191, 6.9411, 13.4969], [10.0084, 12.4082, 15.8313], [4.9976, 4.1836, 15.772], [1.8272, 8.2275, 15.7664], [7.5225, 8.3112, 11.1745], [10.1323, 6.9543, 11.1679], [10.1406, 9.6851, 11.1775], [9.4364, 5.5557, 13.4061], [6.4209, 9.5349, 13.4572], [6.3742, 6.9518, 13.4249], [5.0612, 6.8833, 15.7047], [10.1021, 15.3215, 15.7631], [7.4072, 8.3205, 15.9544], [7.4909, 13.8715, 11.1873], [10.1307, 12.4964, 11.1602], [10.1209, 15.2315, 11.1511], [9.4379, 11.0792, 13.4346], [6.3334, 4.1376, 13.4536], [6.4001, 12.6361, 13.4975], [4.8785, 12.438, 15.8844], [9.9948, 9.6917, 15.931], [7.364, 13.8429, 15.9309], [2.3051, 11.0958, 11.3193], [3.7142, 2.7322, 13.512], [7.6092, 5.5425, 15.5012], [2.2978, 5.5479, 11.2472], [3.7019, 8.3449, 13.6098], [7.5737, 11.0806, 15.4797], [7.5296, 5.5413, 11.2676], [8.96, 8.3166, 13.5413], [2.1395, 2.9101, 15.9263], [7.5304, 11.0987, 11.3131], [8.9429, 13.8548, 13.529], [2.3784, 11.0683, 15.5034]]}}}, {"form": 2, "energy, eV": {"r²SCAN": 0.33, "PBEsol": 0.42, "RPBE": 0.39}, "in r²SCAN": {"parts": [{"part": "Al vacancy", "site's depth under the top": 0.0}]}}, {"form": 3, "energy, eV": {"r²SCAN": 0.48, "PBEsol": 0.57, "RPBE": 0.52}, "in r²SCAN": {"parts": [{"part": "Al vacancy", "site's depth under the top": 0.2}]}}], "hops, with energies likewise": [{"hop": 1, "from form": 3, "to form": 3, "moves": ["Al goes 2.59 Å, from Al's site to Al's site"], "saddle, eV": {"r²SCAN": 0.75, "PBEsol": 0.81, "RPBE": 0.73}, "r²SCAN Vineyard prefactor from form 1, THz": 2.5}, {"hop": 2, "from form": 2, "to form": 3, "moves": ["Al goes 2.71 Å, from Al's site to Al's site"], "saddle, eV": {"r²SCAN": 0.85, "PBEsol": 0.91, "RPBE": 0.82}, "r²SCAN Vineyard prefactor from form 1, THz": 3.6}, {"hop": 3, "from form": 3, "to form": 2, "moves": ["Al goes 3.47 Å, from Al's site to Al's site"], "saddle, eV": {"r²SCAN": 1.94, "PBEsol": 1.86, "RPBE": 1.75}, "r²SCAN Vineyard prefactor from form 1, THz": 85.0}], "directions": {"along [11-1]": {"the hops in one period of r²SCAN's route, each in some orientation and sense": [3, 2], "limiting hop": {"r²SCAN": 3, "PBEsol": 3, "RPBE": 3}, "migration barrier, eV": {"r²SCAN": 1.94, "PBEsol": 1.86, "RPBE": 1.75, "spread": "0.19 eV, or 10% of their mean size"}, "form 1 isn't on this route, whose barrier from its own lowest form is, in eV": {"r²SCAN": 1.61, "PBEsol": 1.44, "RPBE": 1.36}, "activation energy, with its formation, eV": {"r²SCAN": 2.99, "PBEsol": 2.85, "RPBE": 2.61, "spread": "0.37 eV, or 13% of their mean size"}, "rates": {"r²SCAN unstable mode, i THz": 3.8, "r²SCAN Vineyard prefactor from form 1, in the fixed cell, THz": 85.0, "log10 of the passages over one such saddle each way, per second, over the number of defects in the lowest form": {"100 °C": {"r²SCAN": -12.3, "PBEsol": -11.1, "RPBE": -9.7, "spread": 2.6}, "300 °C": {"r²SCAN": -3.1, "PBEsol": -2.4, "RPBE": -1.5, "spread": 1.6}, "400 °C": {"r²SCAN": -0.6, "PBEsol": 0.0, "RPBE": 0.8, "spread": 1.4}}}, "log10 of the defect's own diffusion coefficient at 300 °C, in cm²/s": {"r²SCAN": -17.7, "PBEsol": -17.0, "RPBE": -16.0}, "log10 of δD, in cm³/s": {"100 °C": {"r²SCAN": -48.1, "PBEsol": -46.2, "RPBE": -43.1, "spread": 5.0}, "300 °C": {"r²SCAN": -34.0, "PBEsol": -32.8, "RPBE": -30.8, "spread": 3.2}, "400 °C": {"r²SCAN": -30.1, "PBEsol": -29.1, "RPBE": -27.4, "spread": 2.7}}, "limiting saddle, in r²SCAN": {"moving atoms": [{"element": "Al", "off the straight line": 0.54, "neighbours": {"Al": "1 at 2.65", "Hf": "1 at 2.68, 1 at 2.84"}}], "structure": {"elements, in order": "Al24Hf8Al35Hf12", "positions": [[4.5616, 2.7733, 6.5], [1.9492, 1.3866, 6.5], [1.9492, 4.1599, 6.5], [0.8088, 11.093, 8.8504], [3.4212, 4.1599, 8.8504], [3.4212, 12.4796, 8.8504], [4.5616, 8.3198, 6.5], [1.9492, 6.9331, 6.5], [1.9492, 9.7064, 6.5], [0.8088, 5.5465, 8.8504], [3.4212, 9.7064, 8.8504], [3.4212, 6.9331, 8.8504], [9.7864, 8.3198, 6.5], [7.174, 6.9331, 6.5], [7.174, 9.7064, 6.5], [6.0336, 5.5465, 8.8504], [8.646, 9.7064, 8.8504], [8.646, 6.9331, 8.8504], [9.7864, 13.8663, 6.5], [7.174, 12.4796, 6.5], [7.174, 4.1599, 6.5], [6.0336, 11.093, 8.8504], [8.646, 15.253, 8.8504], [8.646, 12.4796, 8.8504], [4.5616, 11.093, 6.5], [0.8088, 2.7733, 8.8504], [4.5616, 5.5465, 6.5], [0.8088, 8.3198, 8.8504], [9.7864, 5.5465, 6.5], [6.0336, 8.3198, 8.8504], [9.7864, 11.093, 6.5], [6.0336, 13.8663, 8.8504], [2.2678, 2.7684, 11.1913], [4.9048, 12.4934, 11.1582], [4.8912, 4.13, 11.146], [4.1894, 11.0762, 13.402], [1.1836, 4.0452, 13.4564], [1.1569, 1.4712, 13.514], [4.9696, 9.7007, 15.7444], [2.1745, 2.7962, 15.9426], [2.2904, 8.3288, 11.184], [4.9055, 6.953, 11.161], [4.8982, 9.6913, 11.158], [4.2742, 5.547, 13.3895], [1.1637, 9.6704, 13.4708], [1.1591, 7.0635, 13.4434], [10.1638, 12.4388, 15.7722], [4.9058, 4.1876, 15.7791], [1.9772, 8.3426, 15.8688], [7.5318, 8.3105, 11.1787], [10.122, 6.9424, 11.1827], [10.119, 9.7032, 11.152], [9.3931, 5.6094, 13.4814], [6.4102, 9.599, 13.4632], [6.4601, 7.0326, 13.4979], [5.0104, 6.896, 15.7305], [10.1618, 15.4445, 15.8128], [8.814, 7.704, 16.3119], [7.5428, 13.8563, 11.1827], [10.1211, 12.5075, 11.1509], [10.1217, 15.2585, 11.1801], [9.4272, 11.1166, 13.4073], [6.4004, 4.0026, 13.4586], [6.4417, 12.5002, 13.4788], [4.9509, 12.3486, 15.7596], [10.3186, 9.8241, 15.781], [7.2455, 13.757, 15.9059], [2.3143, 11.1018, 11.2636], [3.7237, 2.759, 13.5374], [7.548, 5.4712, 15.5459], [2.309, 5.5484, 11.3009], [3.6907, 8.3129, 13.5876], [7.6686, 10.9331, 15.5491], [7.5191, 5.5313, 11.285], [8.9412, 8.3708, 13.5568], [2.422, 5.5694, 15.4327], [7.5327, 11.0879, 11.2528], [8.9429, 13.8962, 13.6021], [2.4024, 11.1052, 15.5187]]}}}, "across [11-1]": {"the hops in one period of r²SCAN's route, each in some orientation and sense": [2, 1, 2], "limiting hop": {"r²SCAN": 2, "PBEsol": 2, "RPBE": 2}, "migration barrier, eV": {"r²SCAN": 0.85, "PBEsol": 0.91, "RPBE": 0.82, "spread": "0.09 eV, or 10% of their mean size"}, "form 1 isn't on this route, whose barrier from its own lowest form is, in eV": {"r²SCAN": 0.52, "PBEsol": 0.5, "RPBE": 0.44}, "activation energy, with its formation, eV": {"r²SCAN": 1.9, "PBEsol": 1.9, "RPBE": 1.69, "spread": "0.22 eV, or 12% of their mean size"}, "rates": {"r²SCAN unstable mode, i THz": 3.3, "r²SCAN Vineyard prefactor from form 1, in the fixed cell, THz": 3.6, "log10 of the passages over one such saddle each way, per second, over the number of defects in the lowest form": {"100 °C": {"r²SCAN": 1.0, "PBEsol": 0.2, "RPBE": 1.4, "spread": 1.2}, "300 °C": {"r²SCAN": 5.0, "PBEsol": 4.5, "RPBE": 5.3, "spread": 0.8}, "400 °C": {"r²SCAN": 6.2, "PBEsol": 5.7, "RPBE": 6.4, "spread": 0.7}}}, "log10 of the defect's own diffusion coefficient at 300 °C, in cm²/s": {"r²SCAN": -10.1, "PBEsol": -10.6, "RPBE": -9.8}, "log10 of δD, in cm³/s": {"100 °C": {"r²SCAN": -35.4, "PBEsol": -35.4, "RPBE": -32.5, "spread": 2.9}, "300 °C": {"r²SCAN": -26.5, "PBEsol": -26.5, "RPBE": -24.6, "spread": 1.9}, "400 °C": {"r²SCAN": -24.0, "PBEsol": -24.0, "RPBE": -22.4, "spread": 1.6}}, "limiting saddle, in r²SCAN": {"moving atoms": [{"element": "Al", "off the straight line": 0.14, "neighbours": {"Al": "1 at 2.51, 1 at 2.56, 1 at 2.96", "Hf": "1 at 2.77, 1 at 3.16"}}], "structure": {"elements, in order": "Al24Hf8Al35Hf12", "positions": [[4.5616, 2.7733, 6.5], [1.9492, 1.3866, 6.5], [1.9492, 4.1599, 6.5], [0.8088, 11.093, 8.8504], [3.4212, 4.1599, 8.8504], [3.4212, 12.4796, 8.8504], [4.5616, 8.3198, 6.5], [1.9492, 6.9331, 6.5], [1.9492, 9.7064, 6.5], [0.8088, 5.5465, 8.8504], [3.4212, 9.7064, 8.8504], [3.4212, 6.9331, 8.8504], [9.7864, 8.3198, 6.5], [7.174, 6.9331, 6.5], [7.174, 9.7064, 6.5], [6.0336, 5.5465, 8.8504], [8.646, 9.7064, 8.8504], [8.646, 6.9331, 8.8504], [9.7864, 13.8663, 6.5], [7.174, 12.4796, 6.5], [7.174, 4.1599, 6.5], [6.0336, 11.093, 8.8504], [8.646, 15.253, 8.8504], [8.646, 12.4796, 8.8504], [4.5616, 11.093, 6.5], [0.8088, 2.7733, 8.8504], [4.5616, 5.5465, 6.5], [0.8088, 8.3198, 8.8504], [9.7864, 5.5465, 6.5], [6.0336, 8.3198, 8.8504], [9.7864, 11.093, 6.5], [6.0336, 13.8663, 8.8504], [2.3068, 2.7619, 11.2016], [4.8939, 12.5143, 11.1506], [4.8936, 4.1476, 11.1742], [4.2797, 11.1223, 13.3661], [1.1516, 4.0154, 13.519], [1.1932, 1.3989, 13.3485], [11.1896, 7.6693, 15.7623], [5.0002, 9.8191, 15.7878], [2.3085, 8.3056, 11.19], [4.8901, 6.9414, 11.1614], [4.9064, 9.6794, 11.1516], [4.18, 5.5445, 13.4075], [1.1798, 9.6133, 13.451], [1.2098, 7.0064, 13.4834], [10.1708, 12.4975, 15.7732], [5.063, 4.2477, 15.7656], [2.0583, 8.2962, 15.9199], [7.5401, 8.3227, 11.1924], [10.1175, 6.9399, 11.145], [10.1277, 9.6742, 11.1675], [9.4178, 5.5581, 13.4037], [6.4326, 9.6037, 13.4504], [6.4066, 7.0173, 13.4559], [4.9513, 6.8806, 15.7994], [10.2436, 15.477, 15.7683], [7.236, 8.4115, 15.8903], [7.5369, 13.8771, 11.1705], [10.1281, 12.4979, 11.1554], [10.1237, 15.2417, 11.1545], [9.4568, 11.0937, 13.3852], [6.447, 4.1212, 13.4648], [6.4194, 12.6529, 13.4248], [5.0602, 12.4675, 15.7445], [10.054, 9.9122, 15.818], [7.4015, 13.9367, 15.9361], [2.3268, 11.0747, 11.2477], [3.6629, 2.7757, 13.6959], [7.6851, 5.6278, 15.5168], [2.293, 5.5339, 11.276], [3.7226, 8.3431, 13.6125], [7.6095, 11.1761, 15.4336], [7.5249, 5.5524, 11.2534], [8.9529, 8.2975, 13.6214], [2.4022, 5.4592, 15.5336], [7.526, 11.1021, 11.2889], [8.9643, 13.8793, 13.5602], [2.481, 11.0889, 15.4405]]}}}}, "for reference, copper's vacancy on (111), calculated alike": {"migration barrier, eV": {"r²SCAN": 0.74, "PBEsol": 0.75, "RPBE": 0.63}, "activation energy, with its formation, eV": {"r²SCAN": 1.61, "PBEsol": 1.68, "RPBE": 1.35}}, "run_times": ["r²SCAN relaxation of the crystal, and its stresses in each functional, in the DFT code (4 atoms): 100 s on 16 vCPUs (AMD EPYC).", "r²SCAN relaxation of the clean face in the DFT code (20 atoms): 13 s on 16 vCPUs (AMD EPYC 9755).", "r²SCAN relaxation (80 atoms): 11 s on one H100.", "r²SCAN single point, with a search for lower electronic states, in the DFT code, 7 runs (79 to 80 atoms): 20 to 42 s each on one H100.", "PBEsol single point, with a search for lower electronic states, in the DFT code (80 atoms): 174 s on 16 vCPUs (Intel Xeon 6975P-C).", "RPBE single point, with a search for lower electronic states, in the DFT code (80 atoms): 223 s on 16 vCPUs (Intel Xeon Platinum 8488C).", "r²SCAN vibrations in the DFT code (80 atoms): 975 s on 16 vCPUs (AMD EPYC).", "search for forms and paths on a learned potential (79 atoms): 342 s on 16 vCPUs (AMD EPYC).", "r²SCAN single points on proposed structures in the DFT code, 4 runs (79 atoms): 49 to 219 s each on 16 vCPUs (AMD EPYC 9755, Intel Xeon, Intel Xeon 6975P-C).", "r²SCAN relaxation, 3 runs (79 atoms): 72 to 111 s each on 16 vCPUs (AMD EPYC 9755, Intel Xeon 6975P-C, Intel Xeon Platinum 8488C).", "r²SCAN climbing-image elastic band in the DFT code, 3 runs (79 atoms): 27 to 34 s each on one H100.", "PBEsol single point, with a search for lower electronic states, in the DFT code, 6 runs (79 atoms): 14 to 19 s each on one H100.", "RPBE single point, with a search for lower electronic states, in the DFT code, 6 runs (79 atoms): 14 to 24 s each on one H100.", "r²SCAN vibrations, for some of the atoms, in the DFT code, 9 runs (79 atoms): 100 to 118 s each on one H100."]}